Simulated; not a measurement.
{"formula": "Ag3BiBr2Cl6", "space_group": "C2/m", "property": "relaxed structure and formation energy", "method": {"name": "r²SCAN+rVV10", "program": "dft", "known_error": "On compounds with a large volume per atom in our tests, it missed measured formation enthalpies by 0.06 eV per atom and volumes by 1.7% on average. Its competing phases and elements may have used any of our builds. Put on one zero, their energies agreed within 0.13 meV per atom in nine of ten, but about one magnetic run in fifty ended in another state."}, "notes": ["A learned potential took the relaxation's first steps, and DFT finished it. No distortion of lower symmetry was looked for, except any that an order of spins or orbitals brings, so the crystal may be unstable against one.", "The values with spin–orbit coupling rest on a further run, with no atom moved and the spins started along c. All the others leave it out. In our tests on four compounds of Pb, formation energies lay 0.12 eV per atom below measured enthalpies on average without the coupling, and 0.03 below with it.", "The hull is built from a list of measured and predicted phases of these elements, in the same method. Most of those were relaxed by a learned potential and then loosely by DFT, which in a few left the potential's cell as it was.", "In our tests the cohesive energies of 22 transition metals missed by 0.4 eV per atom on average, and a compound carries its elements' errors in proportion.", "Without spin–orbit coupling, which lowers free atoms of Tl, Pb, Bi and Po, the cohesive energy is too high.", "The states at the Fermi level are averaged over about 0.1 eV.", "A label such as Ag1 counts that element's sites, in the structure's order.", "Our list of phases has no other structure of this formula, so none was compared.", "Without a U, r²SCAN+rVV10 can turn an insulating oxide or halide with moments into a metal.", "r²SCAN+rVV10 can give a metal moments that are too large, or that the real one lacks, and can choose the wrong order."], "values": {"formation_energy_eV_per_atom": -0.72, "energy_above_hull_meV_per_atom": 38, "cohesive_energy_eV_per_atom": 2.63, "band_gap_eV": 0.0, "states_at_fermi_level_per_eV_per_atom": 0.32, "unenhanced_sommerfeld_coefficient_mJ_per_K2_per_mol_of_atoms": 0.75, "density_g_per_cm3": 4.9, "volume_Å3_per_atom": 25.58, "magnetic_order": "antiferromagnetic", "kind_of_order_is_decided_in_this_method": true, "net_moment_μB_per_formula_unit": 0.0, "formation_energy_with_spin_orbit_eV_per_atom": -0.683, "band_gap_with_spin_orbit_eV": 0.0, "states_at_fermi_level_with_spin_orbit_per_eV_per_atom": 0.33, "dimensions_of_bonding": 3, "is_polar": false, "nearest_neighbours_Å": {"Ag–Br": 2.64, "Ag–Cl": 2.65, "Bi–Cl": 2.72}, "neighbours": {"Ag1": "2 Br at 2.64 Å and 4 Cl at 2.67 Å [AgBr₂Cl₄ octahedron, angles 85 to 95°]", "Ag2": "4 Cl (2 at 2.65 and 2 at 2.74 Å) and 2 Br at 2.65 Å [AgCl₄Br₂ octahedron]", "Bi": "6 Cl at 2.72 Å [BiCl₆ octahedron]", "Br": "3 Ag (1 at 2.64 and 2 at 2.65 Å)", "Cl1": "2 Ag at 2.65 Å and 1 Bi at 2.72 Å", "Cl2": "2 Ag at 2.67 and 2.74 Å and 1 Bi at 2.72 Å"}, "shortest_distances_of_other_pairs_Å": {"Ag–Ag": 3.83, "Ag–Bi": 3.87}, "lowest_mixture_of_other_formulas": [{"formula": "BiCl3", "space_group": "Cmc2_1", "share_of_atoms": 0.333, "formation_energy_eV_per_atom": -1.23, "structure_is_from": "our own calculations"}, {"formula": "Ag3Cl4", "space_group": "P-1", "share_of_atoms": 0.292, "formation_energy_eV_per_atom": -0.66, "structure_is_by_analogy": true}, {"formula": "Ag3Br2Cl2", "space_group": "P-1", "share_of_atoms": 0.292, "formation_energy_eV_per_atom": -0.531, "structure_is_from": "OQMD"}, {"formula": "Br2", "share_of_atoms": 0.083}], "energy_above_that_mixture_meV_per_atom": 38}, "structure": {"cell": {"a": 13.469, "b": 7.667, "c": 5.95, "beta": 92.27}, "sites": [["Ag", "2a", 0, 0, 0], ["Ag", "4f", 0.25, 0.25, 0.5], ["Bi", "2d", 0, 0.5, 0.5], ["Br", "4i", 0.167, 0, 0.2493], ["Cl", "4i", 0.3345, 0, 0.7482], ["Cl", "8j", 0.0869, 0.248, 0.7611]], "relaxed_in": "r²SCAN+rVV10", "before_relaxation": {"source": "a calculated one from the Alexandria database", "space_group": "C2/m", "cell": {"a": 13.945, "b": 7.78, "c": 6.122, "beta": 94.07}, "sites": [["Ag", "2a", 0, 0, 0], ["Ag", "4f", 0.25, 0.25, 0.5], ["Bi", "2d", 0, 0.5, 0.5], ["Br", "4i", 0.165, 0, 0.2502], ["Cl", "4i", 0.3342, 0, 0.7241], ["Cl", "8j", 0.0836, 0.2504, 0.7614]]}}, "notes_on_the_results": {"notes": ["Through its 2 Br and 4 Cl, Ag1 shares corners with 8 Ag (Ag–Br/Cl–Ag 130 to 133°) and 4 Bi. Through its 2 Br and 4 Cl, Ag2 shares edges with 2 Ag and 2 Bi, and corners with 4 Ag (Ag–Br/Cl–Ag 130 to 133°). Through its 6 Cl, Bi shares edges with 4 Ag, and corners with 4 Ag.", "The formation energy is relative to fcc Ag, rhombohedral Bi, solid Br₂ and Cl₂ molecules."]}, "run_times": {"relaxation_and_ground_state": ["The learned potential PET-MAD, first guess at the structure, which DFT may not use (12 atoms): 11 s on 4 vCPUs (AMD EPYC).", "r²SCAN+rVV10 single point, 2 runs (12 atoms): 20 s (30 k-points, spin-polarised) and 23 s (72 k-points, light settings) on 4 vCPUs (Intel Xeon).", "r²SCAN+rVV10 single point, 12 runs (spin-polarised): from 7 s (24 atoms, 32 k-points, light settings) to 98 s (24 atoms, 150 k-points) on 16 vCPUs, summing to 5.8 min.", "r²SCAN+rVV10 relaxation (12 atoms, 120 k-points, spin-polarised, 6 steps): 11 s on 16 vCPUs (AMD EPYC).", "r²SCAN+rVV10 single point with band energies (24 atoms, 150 k-points, bands at 145 k-points, spin-polarised): 2.5 min on 16 vCPUs (Intel Xeon).", "r²SCAN+rVV10 single point with density of states (24 atoms, 36 k-points, 288-point k-mesh for the density of states, spin-polarised): 67 s on 16 vCPUs (Intel Xeon).", "r²SCAN+rVV10+SOC single point with density of states (24 atoms, 36 k-points, 288-point k-mesh for the density of states): 3.5 min on 16 vCPUs (Intel Xeon).", "Together these used 3.5 vCPU-hours."]}}